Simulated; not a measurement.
{"formula": "SrRhSb", "space_group": "P2_1/c", "property": "band gap", "method": {"name": "HSE06, without phonons or spin–orbit coupling, but for the values that name the coupling", "program": "dft", "known_error": "In our tests HSE06 closed several narrow gaps, of up to 0.3 eV, and an optical one of 0.75 eV. A zero can also be false where the real crystal has a lower symmetry."}, "values": {"band_gap_eV": 0.0, "band_gap_with_spin_orbit_eV": 0.0}, "structure": {"cell": {"a": 6.576, "b": 6.659, "c": 8.26, "beta": 121.79}, "sites": [["Sr", "4e", 0.2089, 0.1382, 0.4084], ["Rh", "4e", 0.3748, 0.5975, 0.3194], ["Sb", "4e", 0.2593, 0.6336, 0.569]], "relaxed_in": "r²SCAN+rVV10", "starting_structure": "a calculated one from the Alexandria database"}, "ground_state": {"method": "r²SCAN+rVV10", "program": "dft", "energy_above_hull_meV_per_atom": 4, "band_gap_eV": 0.0, "band_gap_with_spin_orbit_eV": 0.0, "magnetic_order": "none"}, "notes_on_the_results": {"notes": ["The valence and conduction bands overlap, by at least 0.52 eV.", "When HSE06 is made self-consistent with spin–orbit coupling, any gap is still under 0.05 eV."]}, "run_times": {"this_property": ["HSE06 single point with band energies (12 atoms, 48 k-points, bands at 7 k-points): 36 s on 16 vCPUs (AMD EPYC).", "HSE06+SOC single point with band energies (12 atoms, 48 k-points, bands at 2 k-points): 3.6 min on 32 vCPUs (AMD EPYC).", "Together these used 2.1 vCPU-hours."]}}